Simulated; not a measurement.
{"material": "amorphous SiO₂/largely crystalline HfO₂ with an oxide layer of 75% Lu and 25% Rb", "family": "dipole layers between amorphous silica and largely crystalline hafnia", "design": {"dopant": "Rb", "codopant": "Lu", "share": 75}, "added_cations_1e14_per_cm2": {"Lu": 5.44, "Rb": 1.81}, "method": "Learned potentials made this structure. NEP89 quenched the two films, and PET-MAD relaxed them, and then, with every mass set to 25 u, melted the middle of the stack at 5000 K, held it at 3200 K for 4.5 ps, cooled it to 1400 K in 9 ps and then to 100 K, and relaxed it. r²SCAN at 500 eV (PAW, Γ point, dipole correction) then relaxed it for up to 12 steps, towards 0.12 eV/Å. Atoms tagged 0 stayed where the potentials put them, and those tagged 2 moved as one body. The undoped stacks' and crystalline oxides' values were calculated beforehand in the DFT code, with the same PAW files. A threshold shift is the vacuum step of a blank, which is the same stack with a layer of HfO₂, less this stack's.", "check_against_measurements": "This method missed its check: for six elements, differences between mean shifts were 0.32 V off, where 0.25 was allowed and predicting no change gives 0.44. That supports a large change's direction, and not its size. The other quantities are unchecked. No measured shift was compared for Lu. No measured shift was compared for Rb.", "limits": "There is no silicon channel, gate metal or fixed charge, and the layer was put at the interface by hand. The potentials have no explicit long-range electrostatics. PET-MAD's energies favour large dipoles more than r²SCAN's do, so it probably exaggerates differences between layers. The slab's free faces can set its gap. The melt's height is fixed by an assumed volume for each oxide, which the added thickness mostly repeats.", "note": "This is one small glass. Its step scatters from glass to glass by 0.6 to 1.2 V, depending on the layer, so only the mean of many is a prediction. A state's shares are as the DFT code divides it among the atoms, and another division would give other shares.", "zero_of_the_shifts": "The blank only adds HfO₂ to HfO₂, which should shift nothing, yet its vacuum step lies 0.26 ± 0.05 V from that of the stack with no layer, for an unknown cause. So the zero of these shifts is unsure by about that much, and those from the blank were mostly more negative than the measured ones.", "threshold_shift_of_all_cells_V": {"mean": -0.663, "standard_error": 0.092, "cells": 127, "mean_from_the_stack_with_no_layer": -0.401}, "r2SCAN": {"vacuum_step_hafnia_less_silica_eV": -3.113, "slab_gap_eV": 1.28, "highest_filled_state_shares": {"O": 0.94, "Si": 0.05, "Hf": 0.0, "Rb": 0.01, "Lu": 0.0}, "lowest_empty_state_shares": {"O": 0.4, "Si": 0.0, "Hf": 0.6, "Rb": 0.0, "Lu": 0.0}, "threshold_shift_V": 1.251, "largest_force_left_eV_per_angstrom": 0.118, "dopants": {"Lu": {"effective_coordination_number": 5.53, "oxygen_bond_angstrom": 2.236, "share_of_its_oxygens_on_Si": 0.52, "share_of_its_oxygens_on_Hf": 0.64}, "Rb": {"effective_coordination_number": 3.52, "oxygen_bond_angstrom": 2.771, "share_of_its_oxygens_on_Si": 0.38, "share_of_its_oxygens_on_Hf": 0.5}}, "Si_O_Si_bridges": 41, "oxygens_on_one_Si": 14, "O_O_bonds": 0}, "structure_from_the_learned_potentials": {"cell_angstrom": [10.5, 10.5, 29.0], "elements": "O O O O Si O Si O O O O O Si O O Si Si Si O Si Si O O O Si O Si O O Si O O O Si O O O O O Si Si O O Si O O O O O Si Si O O O O O O Si Si O Si O O O Si Si O O Si O O Si O Hf Hf O O O O O O O O O O O O Hf O O Hf Hf O O O Hf Hf O O Hf O Hf Hf O Hf Hf Hf Hf O O Hf O Hf O O O O O O O O O O Hf O O O O Hf Hf Hf Hf O O O O Hf O Hf O O Hf O O O Rb O Lu O O O Lu Lu O O O O Rb Lu O Lu Lu", "tags": "010011110010000101000110111100010010000011101100100010111111000110101101212112222211122112221222111211121121112222121111211121222112122222212111111111111111111111", "positions_angstrom": [[7.958, 3.794, 7.595], [5.979, 8.58, 10.084], [5.118, 6.359, 5.295], [9.864, 5.05, 6.044], [2.839, 9.841, 9.416], [0.756, 2.888, 9.734], [0.364, 6.516, 11.896], [6.414, 10.064, 12.261], [9.252, 0.925, 7.746], [0.346, 1.408, 5.613], [7.038, 4.951, 11.844], [6.62, 9.999, 7.609], [1.799, 3.466, 8.557], [5.679, 4.941, 7.384], [5.818, 0.955, 5.436], [6.429, 4.386, 14.929], [1.825, 1.175, 6.291], [5.781, 8.655, 11.702], [1.164, 7.209, 6.502], [4.845, 2.131, 5.986], [5.746, 4.946, 5.751], [6.506, 3.62, 9.679], [6.731, 2.106, 11.762], [1.703, 10.051, 6.296], [0.957, 1.426, 10.38], [4.292, 8.348, 12.327], [7.759, 6.414, 11.674], [8.914, 3.366, 11.243], [5.318, 7.782, 7.624], [0.31, 5.913, 7.076], [3.46, 8.271, 5.95], [0.737, 5.014, 12.294], [8.858, 8.914, 8.775], [5.643, 9.071, 8.558], [2.515, 9.036, 10.758], [2.117, 8.838, 8.375], [7.311, 4.863, 5.286], [4.976, 3.59, 5.234], [1.847, 2.175, 7.579], [2.095, 8.552, 6.776], [9.349, 7.439, 9.361], [2.345, 9.711, 17.668], [7.832, 0.426, 10.113], [9.296, 1.217, 6.117], [9.213, 6.432, 12.504], [3.186, 3.835, 9.206], [4.357, 10.012, 8.876], [9.771, 6.56, 8.101], [8.076, 6.753, 10.127], [6.4, 3.652, 8.068], [5.002, 7.804, 6.024], [8.697, 2.614, 5.541], [8.705, 8.019, 15.765], [8.28, 0.032, 5.567], [10.381, 0.278, 9.967], [8.87, 0.484, 12.645], [1.609, 7.388, 12.537], [9.049, 0.026, 9.092], [7.551, 0.673, 11.711], [2.175, 9.728, 13.39], [6.719, 10.214, 5.972], [3.318, 1.574, 5.713], [5.481, 2.404, 7.497], [1.436, 0.711, 15.562], [9.838, 9.146, 16.051], [8.514, 4.124, 6.098], [2.363, 0.828, 9.786], [6.064, 8.851, 5.347], [7.342, 3.475, 11.06], [6.758, 7.504, 12.327], [1.253, 4.799, 7.808], [2.647, 8.641, 12.279], [6.334, 2.494, 21.942], [9.267, 9.383, 19.628], [7.799, 2.492, 23.334], [2.662, 7.693, 19.382], [10.065, 4.229, 20.036], [1.081, 5.995, 21.945], [1.082, 9.499, 21.942], [1.084, 2.498, 21.951], [9.057, 9.508, 21.744], [3.845, 7.748, 23.701], [6.57, 7.701, 16.94], [9.867, 2.051, 17.634], [1.025, 1.475, 12.01], [6.652, 4.24, 23.764], [3.808, 9.509, 21.745], [1.215, 0.973, 17.538], [2.527, 4.438, 19.612], [3.844, 4.246, 23.711], [5.221, 7.743, 22.235], [7.804, 5.992, 23.333], [7.361, 2.505, 19.008], [1.407, 7.747, 23.754], [9.06, 2.496, 21.752], [5.215, 0.745, 22.234], [6.137, 4.197, 18.385], [4.907, 5.782, 17.976], [4.899, 8.772, 15.11], [10.466, 0.748, 22.236], [4.886, 0.797, 20.074], [6.365, 8.282, 18.776], [3.442, 9.677, 19.539], [6.657, 7.743, 23.76], [3.71, 5.978, 19.67], [6.084, 0.949, 18.298], [7.804, 9.496, 23.33], [3.359, 2.6, 19.508], [10.08, 0.72, 20.056], [2.279, 2.529, 17.756], [2.554, 5.995, 23.33], [6.331, 9.494, 21.945], [2.552, 2.496, 23.339], [9.091, 4.247, 23.708], [6.872, 3.878, 16.48], [1.4, 0.745, 23.763], [2.291, 0.816, 19.631], [8.031, 7.682, 19.681], [7.398, 3.369, 14.122], [4.844, 4.647, 14.849], [9.091, 0.744, 23.709], [10.489, 7.789, 20.073], [5.106, 4.29, 20.133], [9.354, 6.098, 19.574], [6.648, 0.745, 23.76], [7.451, 10.06, 19.035], [3.842, 0.748, 23.707], [1.403, 4.249, 23.766], [10.469, 7.748, 22.232], [9.264, 2.479, 19.518], [8.463, 6.019, 16.431], [10.468, 4.244, 22.24], [7.854, 5.345, 18.403], [9.058, 5.998, 21.748], [9.096, 7.749, 23.701], [3.811, 5.992, 21.748], [2.553, 9.499, 23.329], [3.809, 2.5, 21.753], [5.216, 4.241, 22.239], [2.877, 7.185, 16.303], [6.332, 5.991, 21.949], [0.211, 0.687, 13.639], [5.073, 7.694, 20.135], [4.97, 9.684, 18.148], [4.88, 2.584, 18.08], [1.922, 4.192, 15.538], [0.061, 7.279, 10.472], [8.54, 2.352, 15.777], [10.049, 9.471, 17.694], [6.983, 5.948, 14.98], [10.14, 2.424, 14.289], [9.461, 4.115, 13.132], [2.795, 9.316, 15.447], [0.742, 8.515, 15.646], [10.12, 6.411, 17.734], [9.28, 10.446, 15.254], [6.87, 0.73, 16.437], [3.624, 3.652, 11.7], [6.868, 9.35, 15.4], [9.416, 4.648, 15.504], [1.362, 7.704, 17.666], [4.872, 6.695, 15.867]]}, "structure_after_r2SCAN": {"cell_angstrom": [10.5, 10.5, 29.0], "elements": "O O O O Si O Si O O O O O Si O O Si Si Si O Si Si O O O Si O Si O O Si O O O Si O O O O O Si Si O O Si O O O O O Si Si O O O O O O Si Si O Si O O O Si Si O O Si O O Si O Hf Hf O O O O O O O O O O O O Hf O O Hf Hf O O O Hf Hf O O Hf O Hf Hf O Hf Hf Hf Hf O O Hf O Hf O O O O O O O O O O Hf O O O O Hf Hf Hf Hf O O O O Hf O Hf O O Hf O O O Rb O Lu O O O Lu Lu O O O O Rb Lu O Lu Lu", "tags": "010011110010000101000110111100010010000011101100100010111111000110101101212112222211122112221222111211121121112222121111211121222112122222212111111111111111111111", "positions_angstrom": [[7.958, 3.794, 7.595], [6.031, 8.63, 10.096], [5.118, 6.359, 5.295], [9.864, 5.05, 6.044], [2.843, 9.854, 9.383], [0.675, 2.879, 9.648], [0.435, 6.621, 11.82], [6.512, 10.06, 12.333], [9.252, 0.925, 7.746], [0.346, 1.408, 5.613], [7.038, 4.988, 11.787], [6.62, 9.999, 7.609], [1.799, 3.466, 8.557], [5.679, 4.941, 7.384], [5.818, 0.955, 5.436], [6.68, 4.413, 14.718], [1.825, 1.175, 6.291], [5.846, 8.662, 11.704], [1.164, 7.209, 6.502], [4.845, 2.131, 5.986], [5.746, 4.946, 5.751], [6.474, 3.62, 9.681], [6.776, 2.121, 11.759], [1.703, 10.051, 6.296], [0.962, 1.441, 10.281], [4.352, 8.307, 12.292], [7.817, 6.413, 11.657], [8.929, 3.4, 11.107], [5.318, 7.782, 7.624], [0.31, 5.913, 7.076], [3.46, 8.271, 5.95], [0.921, 5.126, 12.075], [8.858, 8.914, 8.775], [5.643, 9.071, 8.558], [2.569, 9.035, 10.722], [2.117, 8.838, 8.375], [7.311, 4.863, 5.286], [4.976, 3.59, 5.234], [1.847, 2.175, 7.579], [2.095, 8.552, 6.776], [9.365, 7.461, 9.338], [2.588, 9.926, 17.477], [7.873, 0.426, 10.132], [9.296, 1.217, 6.117], [9.298, 6.421, 12.443], [3.166, 3.792, 9.229], [4.357, 10.012, 8.876], [9.771, 6.56, 8.101], [8.108, 6.77, 10.118], [6.4, 3.652, 8.068], [5.002, 7.804, 6.024], [8.697, 2.614, 5.541], [9.075, 8.163, 15.288], [8.28, 0.032, 5.567], [10.403, 0.247, 9.957], [8.897, 0.525, 12.712], [1.594, 7.534, 12.563], [9.066, 0.02, 9.079], [7.624, 0.714, 11.714], [2.376, 9.876, 13.278], [6.719, 10.214, 5.972], [3.318, 1.574, 5.713], [5.481, 2.404, 7.497], [1.794, 0.925, 15.368], [10.139, 9.264, 15.809], [8.514, 4.124, 6.098], [2.37, 0.836, 9.736], [6.064, 8.851, 5.347], [7.353, 3.503, 11.032], [6.85, 7.534, 12.346], [1.253, 4.799, 7.808], [2.722, 8.685, 12.234], [6.665, 2.709, 21.617], [9.498, 9.57, 19.322], [8.129, 2.707, 23.009], [2.991, 7.908, 19.159], [10.361, 4.43, 19.729], [1.412, 6.21, 21.62], [1.412, 9.714, 21.616], [1.414, 2.713, 21.626], [9.387, 9.723, 21.419], [4.176, 7.963, 23.376], [6.934, 7.972, 16.504], [10.155, 2.239, 17.353], [1.078, 1.559, 11.903], [6.982, 4.455, 23.439], [4.139, 9.724, 21.42], [1.5, 1.212, 17.319], [2.882, 4.696, 19.303], [4.174, 4.461, 23.386], [5.552, 7.958, 21.91], [8.134, 6.206, 23.008], [7.642, 2.664, 18.719], [1.737, 7.962, 23.429], [9.39, 2.71, 21.427], [5.546, 0.96, 21.909], [6.465, 4.375, 18.051], [5.341, 6.063, 17.679], [5.202, 8.982, 14.812], [10.796, 0.963, 21.911], [5.23, 0.979, 19.763], [6.644, 8.469, 18.338], [3.764, 9.904, 19.263], [6.987, 7.958, 23.435], [4.082, 6.219, 19.342], [6.361, 1.13, 17.924], [8.134, 9.711, 23.006], [3.676, 2.838, 19.21], [10.368, 0.917, 19.72], [2.541, 2.779, 17.503], [2.884, 6.21, 23.006], [6.661, 9.709, 21.62], [2.883, 2.711, 23.014], [9.422, 4.462, 23.383], [7.073, 3.765, 16.22], [1.73, 0.96, 23.438], [2.622, 1.064, 19.384], [8.299, 7.846, 19.288], [7.706, 3.46, 13.898], [5.106, 4.742, 14.617], [9.421, 0.959, 23.384], [10.763, 7.985, 19.76], [5.452, 4.503, 19.815], [9.644, 6.286, 19.222], [6.979, 0.96, 23.435], [7.705, 10.237, 18.689], [4.172, 0.963, 23.382], [1.733, 4.464, 23.44], [10.799, 7.962, 21.907], [9.539, 2.685, 19.211], [8.868, 6.234, 16.06], [10.798, 4.459, 21.915], [8.205, 5.468, 18.001], [9.389, 6.212, 21.423], [9.426, 7.964, 23.376], [4.141, 6.207, 21.423], [2.883, 9.714, 23.004], [4.139, 2.715, 21.428], [5.546, 4.456, 21.914], [3.25, 7.422, 16.127], [6.663, 6.206, 21.624], [0.487, 0.755, 13.572], [5.424, 7.928, 19.815], [5.214, 9.884, 17.796], [5.151, 2.772, 17.79], [2.197, 4.413, 15.231], [0.092, 7.404, 10.435], [8.774, 2.372, 15.544], [10.29, 9.539, 17.443], [7.242, 5.967, 14.858], [10.436, 2.505, 14.172], [9.75, 4.088, 12.904], [3.16, 9.541, 15.293], [1.09, 8.728, 15.438], [10.467, 6.593, 17.43], [9.606, 10.637, 15.15], [7.118, 0.835, 16.073], [3.839, 3.736, 11.581], [7.192, 9.57, 14.804], [9.753, 4.842, 15.165], [1.675, 7.906, 17.462], [5.218, 6.89, 15.532]]}, "run_times": ["melt and quench of 2 cells with the learned potential PET-MAD, 64 runs (162 atoms): 2,003 to 5,338 s each on 4 vCPUs (AMD EPYC, Intel Xeon).", "r²SCAN relaxation, 128 runs (162 atoms): 145 to 901 s each on 16 vCPUs (AMD EPYC, Intel Xeon).", "HSE06 single point, 4 runs (162 atoms): 586 to 920 s each on 16 vCPUs (AMD EPYC, Intel Xeon)."]}